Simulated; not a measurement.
{"series": "The Σ5 (310)[001] symmetric tilt boundary in rock salt crystals", "what_changes": "the crystal", "about": "These values are gathered from the members' own records, and the series may have further members that aren't given here. A pair of members is compared in the methods that have both. The methods disagree on it if two put it in opposite orders, each by more than any stated margin, and it's otherwise too close to tell if one is within that margin. Signs are counted likewise. A percentage is null where the mean size is within the margin. Agreement between methods doesn't show that they're right.", "quantities": [{"quantity": "the boundary's energy, in J/m²", "methods_and_checks": [{"for": ["HfN", "TaC", "TiC", "TiN", "ZrN"], "about": "DFT at 0 K in the DFT code, on the lowest form that a search with potentials found, but for any that was set aside. r²SCAN relaxed it, and PBEsol and RPBE are single points, scaled to their own bulk volumes. The boundary has the crystal's own composition. The parted faces keep the boundary's repeat, with no larger reconstruction, and may keep part of the boundary. A larger repeat or a further search may find a weaker cut. Our energies of conducting compounds' boundaries have no lab check, as we found no usable measurement."}, {"for": ["MgO"], "about": "DFT at 0 K in the DFT code, on the lowest form that a search with potentials found, but for any that was set aside. r²SCAN relaxed it, and HSE06 and PBEsol are single points, scaled to their own bulk volumes. The boundary has the crystal's own composition. The parted faces keep the boundary's repeat, with no larger reconstruction, and may keep part of the boundary. A larger repeat or a further search may find a weaker cut. Too few measurements could be compared to pass or fail our energies of oxides' boundaries. The mean error of r²SCAN was 0.83 J/m² for 2 loosely measured polycrystals, MgO and Al₂O₃ (45% of their size). Two or three ordered boundaries stood for each."}], "members": [{"member": "HfN", "note": "Few or none of the search's random starts led straight to this form, so a lower one may well exist.", "r²SCAN": 1.673, "PBEsol": 2.006, "RPBE": 1.474}, {"member": "MgO", "r²SCAN": 1.704, "HSE06": 1.581, "PBEsol": 1.617}, {"member": "TaC", "r²SCAN": 2.059, "PBEsol": 2.438, "RPBE": 1.803}, {"member": "TiC", "r²SCAN": 2.71, "PBEsol": 2.625, "RPBE": 2.312}, {"member": "TiN", "r²SCAN": 1.994, "PBEsol": 2.095, "RPBE": 1.685}, {"member": "ZrN", "note": "On average its cut runs about 3 Å to one side of the boundary's plane, so one face may keep most or all of the boundary.", "r²SCAN": 1.948, "PBEsol": 2.136, "RPBE": 1.743}], "agreement": {"margin": 0.02, "all methods": {"on_each_member's_sign": {"agree": 6, "disagree": 0}, "on_each_pair's_order": {"agree": 13, "disagree": 2}}, "PBEsol against r²SCAN": {"on_each_member's_sign": {"agree": 6, "disagree": 0}, "on_each_pair's_order": {"agree": 13, "disagree": 2}, "mean_difference": 0.138, "mean_absolute_difference_as_percent_of_the_mean_size": 9.7, "mean_absolute_difference_in_changes_between_members_as_percent_of_their_mean_size": 58.3}, "RPBE against r²SCAN": {"on_each_member's_sign": {"agree": 5, "disagree": 0}, "on_each_pair's_order": {"agree": 9, "disagree": 1}, "mean_difference": -0.273, "mean_absolute_difference_as_percent_of_the_mean_size": 13.2, "mean_absolute_difference_in_changes_between_members_as_percent_of_their_mean_size": 23.0}}}, {"quantity": "the work of separation, in J/m²", "methods_and_checks": [{"for": ["HfN", "TaC", "TiC", "TiN", "ZrN"], "about": "DFT at 0 K in the DFT code, on the lowest form that a search with potentials found, but for any that was set aside. r²SCAN relaxed it, and PBEsol and RPBE are single points, scaled to their own bulk volumes. The boundary has the crystal's own composition. The parted faces keep the boundary's repeat, with no larger reconstruction, and may keep part of the boundary. A larger repeat or a further search may find a weaker cut. Our energies of conducting compounds' boundaries have no lab check, as we found no usable measurement."}, {"for": ["MgO"], "about": "DFT at 0 K in the DFT code, on the lowest form that a search with potentials found, but for any that was set aside. r²SCAN relaxed it, and HSE06 and PBEsol are single points, scaled to their own bulk volumes. The boundary has the crystal's own composition. The parted faces keep the boundary's repeat, with no larger reconstruction, and may keep part of the boundary. A larger repeat or a further search may find a weaker cut. Too few measurements could be compared to pass or fail our energies of oxides' boundaries. The mean error of r²SCAN was 0.83 J/m² for 2 loosely measured polycrystals, MgO and Al₂O₃ (45% of their size). Two or three ordered boundaries stood for each."}], "members": [{"member": "HfN", "note": "Few or none of the search's random starts led straight to this form, so a lower one may well exist.", "r²SCAN": 2.47, "PBEsol": 2.45, "RPBE": 1.84}, {"member": "MgO", "r²SCAN": 1.51, "HSE06": 1.39, "PBEsol": 1.39}, {"member": "TaC", "r²SCAN": 2.44, "PBEsol": 2.51, "RPBE": 1.97}, {"member": "TiC", "r²SCAN": 2.42, "PBEsol": 2.67, "RPBE": 1.84}, {"member": "TiN", "r²SCAN": 2.0, "PBEsol": 2.01, "RPBE": 1.23}, {"member": "ZrN", "note": "On average its cut runs about 3 Å to one side of the boundary's plane, so one face may keep most or all of the boundary.", "r²SCAN": 2.18, "PBEsol": 2.12, "RPBE": 1.49}], "agreement": {"margin": 0.04, "all methods": {"on_each_member's_sign": {"agree": 6, "disagree": 0}, "on_each_pair's_order": {"agree": 12, "disagree": 2, "too_close_to_tell": 1}}, "PBEsol against r²SCAN": {"on_each_member's_sign": {"agree": 6, "disagree": 0}, "on_each_pair's_order": {"agree": 12, "disagree": 1, "too_close_to_tell": 2}, "mean_difference": 0.0217, "mean_absolute_difference_as_percent_of_the_mean_size": 4.1, "mean_absolute_difference_in_changes_between_members_as_percent_of_their_mean_size": 35.7}, "RPBE against r²SCAN": {"on_each_member's_sign": {"agree": 5, "disagree": 0}, "on_each_pair's_order": {"agree": 7, "disagree": 0, "too_close_to_tell": 3}, "mean_difference": -0.628, "mean_absolute_difference_as_percent_of_the_mean_size": 27.3, "mean_absolute_difference_in_changes_between_members_as_percent_of_their_mean_size": 59.2}}}, {"quantity": "the excess volume, in Å³/Å²", "methods_and_checks": [{"for": ["HfN", "TaC", "TiC", "TiN", "ZrN"], "about": "DFT at 0 K in the DFT code, on the lowest form that a search with potentials found, but for any that was set aside. r²SCAN relaxed it, and PBEsol and RPBE are single points, scaled to their own bulk volumes. The boundary has the crystal's own composition. The parted faces keep the boundary's repeat, with no larger reconstruction, and may keep part of the boundary. A larger repeat or a further search may find a weaker cut. Our energies of conducting compounds' boundaries have no lab check, as we found no usable measurement."}, {"for": ["MgO"], "about": "DFT at 0 K in the DFT code, on the lowest form that a search with potentials found, but for any that was set aside. r²SCAN relaxed it, and HSE06 and PBEsol are single points, scaled to their own bulk volumes. The boundary has the crystal's own composition. The parted faces keep the boundary's repeat, with no larger reconstruction, and may keep part of the boundary. A larger repeat or a further search may find a weaker cut. Too few measurements could be compared to pass or fail our energies of oxides' boundaries. The mean error of r²SCAN was 0.83 J/m² for 2 loosely measured polycrystals, MgO and Al₂O₃ (45% of their size). Two or three ordered boundaries stood for each."}], "members": [{"member": "HfN", "note": "Few or none of the search's random starts led straight to this form, so a lower one may well exist.", "r²SCAN": 0.76}, {"member": "MgO", "r²SCAN": 1.29}, {"member": "TaC", "r²SCAN": 1.33}, {"member": "TiC", "r²SCAN": 0.51}, {"member": "TiN", "r²SCAN": 0.64}, {"member": "ZrN", "note": "On average its cut runs about 3 Å to one side of the boundary's plane, so one face may keep most or all of the boundary.", "r²SCAN": 0.68}]}]}